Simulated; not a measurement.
{"formula": "Ca4Pd3Zn", "space_group": "Pmm2", "property": "optical response and colour of a metal", "method": {"name": "r²SCAN", "program": "dft", "known_error": "In our tests on 21 metals, its reflectance near 633 nm missed the measured one by 4 percentage points in the median, but by 19 to 28 in copper, TiN and AuAl₂, and in an earlier test by 38 in VN."}, "notes": ["The spectrum is that of independent particles, without local fields or spin–orbit coupling. The free electrons' damping isn't calculated, but taken as 0.1 eV. The transitions between bands are smeared by 0.1 eV, and their lifetimes, which would smooth peaks and dips, are left out.", "A reflectance is a flat surface's at normal incidence, and the colour is that of its mirror reflection in daylight. They and ε are means over polarisations. The film is free-standing and has that mean ε, and the sunlight is AM1.5G. The sphere is far smaller than the wavelength, and a value for a range is a mean over photon energy.", "The lowest plasmon is taken as the first energy at which ε₁ rises through zero with an ε₂ under 2, or under 5 if that zero is sharp. The strongest peak of energy loss can lie far higher."], "values": {"unscreened_plasma_energy_of_free_electrons_eV": 3.73, "least_unscreened_plasma_energy_over_polarisations_eV": 3.13, "polarisation_of_plasmon_and_onset": "along b", "lowest_plasmon_eV": 6.89, "interband_onset_eV": null, "reflectance_percent": {"450 nm": 48, "550 nm": 58, "633 nm": 59, "650 nm": 60}, "permittivity_at_633_nm": {"ε1": -6.4, "ε2": 12}, "interband_ε2": {"0.5 eV": 62, "0.75 eV": 34, "1 eV": 26, "1.25 eV": 22, "1.5 eV": 17, "2 eV": 12, "3 eV": 6.3, "5 eV": 4.1}, "plasmonic_quality_−ε1/ε2_at_633_nm": 0.52, "colour_CIELAB": {"L*": 80, "a*": -2, "b*": 9, "C*": 9}, "sunlight_absorbed_by_an_opaque_piece_percent": 39, "daylight_through_a_10_nm_film_percent": 39, "width_of_hyperbolic_range_eV": 0.0, "absorption_of_a_small_sphere_in_water_um2_per_um3": {"400 to 700 nm": 31, "700 to 1350 nm": 6.7}, "mean_interband_ε2_from_800_to_2500_nm": 29}, "structure": {"cell": {"a": 4.05, "b": 4.363, "c": 10.901}, "sites": [["Ca", "1a", 0, 0, 0], ["Ca", "1b", 0, 0.5, 0.2976], ["Ca", "1c", 0.5, 0, 0.5098], ["Ca", "1d", 0.5, 0.5, 0.7771], ["Pd", "1a", 0, 0, 0.7236], ["Pd", "1b", 0, 0.5, 0.5683], ["Pd", "1c", 0.5, 0, 0.2066], ["Zn", "1d", 0.5, 0.5, 0.0857]], "relaxed_in": "r²SCAN", "starting_structure": "a guess, made by putting other elements into a known structure and scaling its cell"}, "ground_state": {"method": "r²SCAN", "program": "dft", "energy_above_hull_meV_per_atom": 42, "magnetic_order": "none"}, "notes_on_the_results": {"notes": ["The free electrons' plasma energy is 3.73 eV (3.5 along a, 4.5 along b and 3.1 along c). The plasmon is given for light polarised along b, where the crystal conducts best. With the transitions between bands, the lowest plasmon lies at 6.89 eV, where that polarisation's ε₁ rises through zero and ε₂, with the free electrons' part, is 1.7. By axis, the lowest plasmons are: none under 8 eV (a zero at 4.63 eV is too damped) along a, 6.89 eV along b and none under 8 eV (a zero at 1.20 eV is too damped) along c.", "For light polarised along b, the ε₂ of the transitions between bands is already over 1 at 0.3 eV, the lowest energy that is looked at, so no onset is given. A clear window, in which it stays under 1 just above the plasmon, is looked for only where the plasmon lies under 5 eV.", "At 633 nm, by axis, ε is −3.2 + 12i along a, −9.7 + 11i along b and −6.2 + 13i along c. Depending on the polarisation, it reflects 52% along a, 66% along b and 58% along c, a contrast of 15 points by the unrounded values.", "The absorption of a small sphere of it in water has no strong, clear peak between 0.5 and 5 eV, but rises to 101 μm² per μm³ by 5 eV. The sphere's plasmon needs ε₁ near −3.5 and a small ε₂.", "From 6.89 eV to 7.45 eV, ε₁ is negative for one polarisation and positive for another, and that is the widest of several such stretches. But to count as hyperbolic it has to be larger in size than ε₂ in both, and no such range is 0.05 eV wide. Within that stretch it comes nearest at 7.00 eV, where ε is −0.51 + 2.5i along a, 0.13 + 1.9i along b and −0.80 + 2.1i along c."]}, "run_times": {"this_property": ["r²SCAN single point with independent-particle optics (8 atoms, 336 k-points, 168-point k-mesh for the optics, 143 bands, k·p interpolation between the k-points): 2.3 min on 4 vCPUs (Intel Xeon)."]}}